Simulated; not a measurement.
{"formula": "SrAuGa", "space_group": "P-6m2", "property": "plasma frequency and Fermi velocity", "method": {"name": "r²SCAN", "program": "The DFT code and BoltzTraP2 26.3.1", "known_error": "In our tests on 28 metals, its plasma frequencies missed the measured ones by 13% in the median and were mostly too high, most of all in the magnets Fe and FeSn, at 1.7 and 2.6 times the measured."}, "notes": ["BoltzTraP2 interpolated the bands from 243 irreducible k-points. The sums over the Fermi surface are at 300 K, without spin–orbit coupling. The plasma frequency is Drude's, unscreened. All electrons are taken to have one mean free path λ, which isn't calculated. Correlations that make electrons heavier are left out."], "values": {"plasma_frequency_eV": 5.49, "rms_fermi_velocity_1e5_m_per_s": 7.44, "resistivity_times_mean_free_path_1e-16_ohm_m2": 12.9, "lowest_plasma_frequency_eV": 5.09, "highest_plasma_frequency_eV": 5.67, "resistivity_times_mean_free_path_along_best_axis_1e-16_ohm_m2": 12.9, "resistivity_times_mean_free_path_along_worst_axis_1e-16_ohm_m2": 12.9}, "structure": {"cell": {"a": 4.547, "c": 4.205}, "sites": [["Sr", "1a", 0, 0, 0], ["Au", "1d", "1/3", "2/3", 0.5], ["Ga", "1f", "2/3", "1/3", 0.5]], "relaxed_in": "r²SCAN", "starting_structure": "a calculated one from the Alexandria database"}, "ground_state": {"method": "r²SCAN", "program": "dft", "energy_above_hull_meV_per_atom": 11, "magnetic_order": "none"}, "notes_on_the_results": {"notes": ["The plasma frequency is 5.67 eV in the ab plane and 5.09 along c, with a root mean square of 5.49. On their own k-mesh, these sums have 0.52 states per eV and atom at the Fermi level.", "The remaining notes are on the crystal's structure and ground state.", "The crystal lies 11 meV per atom above another structure of this formula, one from OQMD in space group Imm2."]}, "run_times": {"this_property": ["r²SCAN single point with band energies, 3 runs (3 atoms, 810 k-points): from 10 s (bands at 84 k-points) to 13 s (bands at 320 k-points) on 4 vCPUs (AMD EPYC), summing to 35 s.", "BoltzTraP2, band interpolation and Boltzmann transport, 2 runs (3 atoms, 4 bands): 12 s (243 irreducible k-points) and 13 s (84 irreducible k-points) on 4 vCPUs (AMD EPYC).", "Together these used 4.0 vCPU-minutes."]}}